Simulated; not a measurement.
{"formula": "KLi3Mn4F12", "space_group": "Im-3", "property": "effective masses", "method": {"name": "r²SCAN+U without spin–orbit coupling or phonons, as the bare bands' conductivity masses, averaged over each edge's carriers at 300 K", "program": "The DFT code and BoltzTraP2 26.3.1"}, "notes": ["The distance to the next band is the least at one k-point, among the states within 0.1 eV of the edge.", "The moments are held in their order, which a real crystal may have lost at 300 K. Another order, even of nearly the same energy, can halve or double a heavy mass.", "These masses can depend strongly on the U, and with the same U two codes differed by a quarter in one of our tests. Real carriers in such a crystal may hop as small polarons, which are left out.", "The remaining notes are on the crystal's structure and ground state.", "In our tests on five chlorides and bromides, the gap in r²SCAN with a U was up to 1.5 eV too narrow. We have tested no fluoride, whose gap may be several eV too narrow.", "r²SCAN+U can choose the wrong magnetic order, or give one to a crystal that really has none."], "caution": "Some of these results are doubtful; see the notes after them.", "structure": {"cell": {"a": 7.838}, "sites": [["K", "2a", 0, 0, 0], ["Li", "6b", 0, 0.5, 0.5], ["Mn", "8c", 0.25, 0.25, 0.25], ["F", "24g", 0, 0.1715, 0.3165]], "relaxed_in": "r²SCAN+U (U = 1.7 eV on Mn)", "starting_structure": "a calculated one from the Alexandria database"}, "values": {"electron_mass_mₑ": 0.57, "electron_density_of_states_mass_mₑ": 0.57, "effective_density_of_conduction_states_at_300_K_per_cm3": 1.1e+19, "distance_to_the_next_conduction_band_of_its_spin_eV": 1.35, "hole_mass_mₑ": 35, "hole_density_of_states_mass_mₑ": 30, "effective_density_of_valence_states_at_300_K_per_cm3": 4e+21, "distance_to_the_next_valence_band_of_its_spin_eV": 0.0}, "ground_state": {"method": "r²SCAN+U", "program": "dft", "energy_above_hull_meV_per_atom": 39, "magnetic_order": "antiferromagnetic"}, "notes_on_the_results": {"notes": ["Three bands of one spin meet at the valence top, to within 5 meV.", "The magnetic cell is twice as large as the crystal's primitive cell. That folds the bands, so the next band can be the same one, brought from another wavevector."], "on_the_method": {"known_error": "We have no test on magnets or on bands as narrow as its holes', whose masses depend strongly on the functional and the U, and whose real carriers often hop as small polarons."}}, "run_times": {"this_property": ["r²SCAN+U single point with band energies, 5 runs (40 atoms, 108 k-points, spin-polarised): from 17 s (bands at 32 k-points) to 4.0 min (bands at 320 k-points) on 16 vCPUs, summing to 9.4 min.", "BoltzTraP2, band interpolation and Boltzmann transport (40 atoms, 18 bands, 71 irreducible k-points): 5 s on 4 vCPUs (Intel Xeon).", "Together these used 2.5 vCPU-hours."]}}